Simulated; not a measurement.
{"formula": "IrSiSe", "space_group": "P2_1/c", "property": "surface energy and band edges", "of": {"face": "(0 1 0)", "termination": "Si, with Se at 0.14 Å beneath it as cut"}, "method": {"name": "r²SCAN on a slab, with HSE06 for the band edges that are marked so", "program": "dft", "known_error": "In our tests on ten faces, ionisation energies were on average 0.4 eV off in HSE06 and 0.8 in r²SCAN, and up to 1.1 and 1.7 too low (MgO), and seven faces' affinities 0.3 and 0.4 eV off on average, and up to 0.9 and 1.2; the surface energy is untested."}, "notes": ["The band edges are the crystal's own, and leave out the face's states in the gap.", "The cut breaks 5.8 Ir–Se (2.58 Å) and 5.8 Ir–Si (2.33 Å) bonds per nm², for the two new faces together.", "The slab is bare and stoichiometric. A learned potential (PET-OMat) chose its cut and starting positions, from which r²SCAN relaxed it, with its middle held. A reconstruction may have been missed.", "The values leave out spin–orbit coupling.", "The remaining notes are on the crystal's structure and ground state.", "The gap in r²SCAN is typically 20 to 30% too narrow, by our tests."], "values": {"surface_energy_J_per_m2": 1.71, "ionisation_energy_eV": 5.81, "electron_affinity_eV": 4.63, "ionisation_energy_hse06_eV": 6.05, "electron_affinity_hse06_eV": 4.43, "gap_at_face_eV": 0.44, "filled_surface_states_above_valence_top_eV": 0.47, "empty_surface_states_below_conduction_bottom_eV": 0.27, "tensile_surface_stress_averaged_over_directions_N_per_m": 0.0, "outer_atoms_move_out_from_slab_middle_A": {"Si": -0.05}}, "structure": {"cell": {"a": 6.073, "b": 6.058, "c": 6.115, "beta": 112.23}, "sites": [["Ir", "4e", 0.2195, 0.0107, 0.2064], ["Si", "4e", 0.1518, 0.1384, 0.8237], ["Se", "4e", 0.3402, 0.6157, 0.1388]], "relaxed_in": "r²SCAN", "starting_structure": "a guess, made by putting other elements into another crystal's structure, and relaxing or resizing it with learned potentials", "slab": {"atoms": 36, "thickness_A": 18.2, "surface_cell": {"a": 6.07, "b": 6.11, "gamma": 67.8}}}, "ground_state": {"method": "r²SCAN", "program": "dft", "energy_above_hull_meV_per_atom": 0, "magnetic_order": "none"}, "notes_on_the_results": {"notes": ["The band edges in HSE06 rest on its gap for the crystal, of 1.61 eV. In our tests on eight semiconductors of Ru or Ir, HSE06's gaps were 0.3 eV wider than measured on average, and r²SCAN's were the nearer in six."]}, "run_times": {"this_property": ["The learned potential PET-OMat, first guess at the structure, which DFT may not use (12 atoms): 8 s on 4 vCPUs (AMD EPYC).", "The learned potential PET-OMat, screening and relaxations of candidate slabs, 3 runs (at most 128 atoms): from 49 s (1 face) to 5.0 min (14 faces) on 16 vCPUs (AMD EPYC), summing to 7.3 min.", "r²SCAN relaxation in a fixed cell, 7 runs (cell with vacuum): from 14 s (24 atoms, 9 k-points, 5 steps) to 67 s (36 atoms, 36 k-points, 6 steps) on 16 vCPUs (AMD EPYC), summing to 3.3 min.", "r²SCAN single point, 8 runs: from 11 s (24 atoms, 16 k-points, cell with vacuum) to 76 s (36 atoms, 81 k-points, cell with vacuum) on 16 vCPUs (AMD EPYC), summing to 3.8 min.", "r²SCAN single point, 4 runs: from 14 s (12 atoms, 150 k-points) to 21 s (24 atoms, 9 k-points, cell with vacuum) on 4 vCPUs (AMD EPYC), summing to 74 s.", "r²SCAN single point with band energies, 2 runs (36 atoms, 25 k-points, cell with vacuum): 30 s (bands at 16 k-points) and 58 s (bands at 20 k-points) on 16 vCPUs (AMD EPYC).", "r²SCAN single point with band energies, 2 runs (12 atoms, bands at 1 k-point): 8 s (36 k-points) and 11 s (80 k-points) on 4 vCPUs (AMD EPYC).", "HSE06 single point with band energies (12 atoms, 80 k-points, bands at 8 k-points): 37 s on 16 vCPUs (AMD EPYC).", "HSE06 single point, 3 runs (24 atoms, cell with vacuum): from 43 s (9 k-points) to 95 s (16 k-points) on 16 vCPUs (AMD EPYC), summing to 3.1 min.", "Together these used 5.3 vCPU-hours.", "These runs were for 3 cuts of its faces together."]}}